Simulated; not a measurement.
{"formula": "HfZrMnRh", "space_group": "P4mm", "property": "plasma frequency and Fermi velocity", "method": {"name": "r²SCAN", "program": "The DFT code and BoltzTraP2 26.3.1", "known_error": "In our tests on 28 metals, its plasma frequencies missed the measured ones by 13% in the median and were mostly too high, most of all in the magnets Fe and FeSn, at 1.7 and 2.6 times the measured."}, "notes": ["BoltzTraP2 interpolated the bands from 1800 irreducible k-points. The sums over the Fermi surface are at 300 K, without spin–orbit coupling. The plasma frequency is Drude's, unscreened. All electrons are taken to have one mean free path λ, which isn't calculated. Correlations that make electrons heavier are left out."], "values": {"plasma_frequency_eV": 3.04, "rms_fermi_velocity_1e5_m_per_s": 5.36, "resistivity_times_mean_free_path_1e-16_ohm_m2": 30.1, "lowest_plasma_frequency_eV": 2.4, "highest_plasma_frequency_eV": 3.32, "resistivity_times_mean_free_path_along_best_axis_1e-16_ohm_m2": 25.3, "resistivity_times_mean_free_path_along_worst_axis_1e-16_ohm_m2": 48.9}, "structure": {"cell": {"a": 3.206, "c": 6.424}, "sites": [["Hf", "1a", 0, 0, 0], ["Zr", "1a", 0, 0, 0.477], ["Mn", "1b", 0.5, 0.5, 0.2372], ["Rh", "1b", 0.5, 0.5, 0.7426]], "relaxed_in": "r²SCAN", "starting_structure": "a calculated one from the Alexandria database"}, "ground_state": {"method": "r²SCAN", "program": "dft", "energy_above_hull_meV_per_atom": 50, "magnetic_order": "none"}, "notes_on_the_results": {"notes": ["The plasma frequency is 3.32 eV in the ab plane and 2.40 along c, with a root mean square of 3.04. On their own k-mesh, these sums have 0.20 states per eV and atom at the Fermi level.", "The resistivity times λ is 25.3 × 10⁻¹⁶ Ω m² in the ab plane and 48.9 along c, with a harmonic mean of 30.1."]}, "run_times": {"this_property": ["r²SCAN single point with band energies, 6 runs (4 atoms, 648 k-points): from 14 s (bands at 108 k-points) to 34 s (bands at 320 k-points) on 4 vCPUs (AMD EPYC), summing to 2.2 min.", "r²SCAN single point with band energies (4 atoms, 648 k-points, bands at 1,800 k-points): 16 s on 16 vCPUs (AMD EPYC).", "BoltzTraP2, band interpolation and Boltzmann transport, 4 runs (4 atoms, 5 bands): from 9 s (108 irreducible k-points) to 38 s (1,800 irreducible k-points) on 4 vCPUs (AMD EPYC), summing to 68 s.", "Together these used 18 vCPU-minutes."]}}